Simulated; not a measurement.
{"formula": "CrPd9Zn2", "space_group": "P4/mmm", "property": "altermagnetism and spin splitting", "method": {"name": "r²SCAN", "program": "dft", "known_error": "Its classing of a given order agreed with a second analysis for all 137 antiferromagnets in our tests, so it is as sure as the calculated order and structure."}, "notes": ["In the calculated order, spins are opposed in all of the Cr–Cr pairs at 3.87 Å and in none at 5.48 Å. The real crystal's pattern can be another.", "The remaining notes are on the crystal's structure and ground state.", "r²SCAN puts the magnetic metals Cr, Fe and Co too low in energy beside many of their compounds, so one that has been made can seem unstable, most of all where that element is among its competing phases.", "r²SCAN can give a metal moments that are too large, or that the real one lacks, and can choose the wrong order."], "structure": {"cell": {"a": 3.874, "c": 11.666}, "sites": [["Cr", "1a", 0, 0, 0], ["Pd", "1c", 0.5, 0.5, 0], ["Pd", "2e", 0, 0.5, 0.5], ["Pd", "2h", 0.5, 0.5, 0.3328], ["Pd", "4i", 0, 0.5, 0.1674], ["Zn", "2g", 0, 0, 0.3361]], "relaxed_in": "r²SCAN", "starting_structure": "a calculated one from the Alexandria database"}, "values": {"is_altermagnet": false, "largest_spin_moment_within_a_sphere_μB": 3.35}, "ground_state": {"method": "r²SCAN", "program": "dft", "energy_above_hull_meV_per_atom": 25, "magnetic_order": "antiferromagnetic"}, "notes_on_the_results": {"notes": ["It isn't an altermagnet, since a translation takes one spin's atoms to the other's, which makes the two spins' bands the same at every k-point. None of the orders that were searched is one."]}}